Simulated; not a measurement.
{"formula": "PtAu2In4", "space_group": "P-1", "property": "plasma frequency and Fermi velocity", "method": {"name": "r²SCAN", "program": "The DFT code and BoltzTraP2 26.3.1", "known_error": "In our tests on 28 metals, its plasma frequencies missed the measured ones by 13% in the median and were mostly too high, most of all in the magnets Fe and FeSn, at 1.7 and 2.6 times the measured."}, "notes": ["BoltzTraP2 interpolated the bands from 5644 irreducible k-points. The sums over the Fermi surface are at 300 K, without spin–orbit coupling. The plasma frequency is Drude's, unscreened. All electrons are taken to have one mean free path λ, which isn't calculated. Correlations that make electrons heavier are left out."], "structure": {"cell": {"a": 3.974, "b": 6.594, "c": 7.144, "alpha": 117.57, "beta": 105.65, "gamma": 91.25}, "sites": [["Pt", "1a", 0, 0, 0], ["Au", "2i", 0.2419, 0.2254, 0.4873], ["In", "2i", 0.1084, 0.7354, 0.2083], ["In", "2i", 0.3777, 0.6984, 0.7676]], "relaxed_in": "r²SCAN", "starting_structure": "a calculated one from the Alexandria database"}, "values": {"plasma_frequency_eV": 6.25, "rms_fermi_velocity_1e5_m_per_s": 9.68, "resistivity_times_mean_free_path_1e-16_ohm_m2": 12.8, "lowest_plasma_frequency_eV": 5.23, "highest_plasma_frequency_eV": 7.12, "resistivity_times_mean_free_path_along_best_axis_1e-16_ohm_m2": 10.4, "resistivity_times_mean_free_path_along_worst_axis_1e-16_ohm_m2": 16.7}, "ground_state": {"method": "r²SCAN", "program": "dft", "energy_above_hull_meV_per_atom": 85, "magnetic_order": "none"}, "notes_on_the_results": {"notes": ["The plasma frequency is 7.12 eV at 13° from the normal to the ac plane, 6.26 at 4° from a and 5.23 at 17° from the normal to the ab plane, with a root mean square of 6.25. On their own k-mesh, these sums have 0.36 states per eV and atom at the Fermi level.", "The resistivity times λ is 10.4 × 10⁻¹⁶ Ω m² at 13° from the normal to the ac plane, 12.6 at 5° from a and 16.7 at 17° from the normal to the ab plane, with a harmonic mean of 12.8."]}, "run_times": {"this_property": ["r²SCAN single point with band energies, 11 runs (7 atoms, 300 k-points): from 9 s (bands at 254 k-points) to 52 s (bands at 1,411 k-points) on 16 vCPUs, summing to 4.2 min.", "BoltzTraP2, band interpolation and Boltzmann transport, 3 runs (7 atoms, 5 bands): from 11 s (254 irreducible k-points) to 21 s (1,944 irreducible k-points) on 4 vCPUs (Intel Xeon), summing to 46 s.", "BoltzTraP2, band interpolation and Boltzmann transport (7 atoms, 5 bands, 5,644 irreducible k-points): 65 s on 32 vCPUs (AMD EPYC).", "Together these used 1.8 vCPU-hours."]}}